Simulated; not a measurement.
{"formula": "RuIn3", "space_group": "P4_2/mnm", "property": "relaxed structure and ground state", "method": {"name": "PBE", "program": "VASP 6.6.1", "in_general": "The crystal is relaxed with density functional theory in VASP, a plane-wave PAW code, using PBE, a GGA functional, with spin. DFT starts from a learned potential's guess (PET-MAD or PET-OMat) where that lies near the starting structure, and from the starting structure too where the guess goes far. A few collinear magnetic orders are tried wherever a moment survives, and the relaxation keeps the starting symmetry unless such an order lowers it. All this is at 0 K, for perfectly ordered crystals, without zero-point energy, spin–orbit coupling, a Hubbard U or long-range dispersion forces. VASP gives the energies, forces and stresses, and our own optimiser moves the atoms and the cell, with the stress corrected for the finite cutoff."}, "values": {"volume_Å3_per_atom": 23.09, "density_g_per_cm3": 8.01, "formation_energy_eV_per_atom": -0.139, "band_gap_eV": 0.24, "least_direct_gap_eV": 0.6, "magnetic_order": "none"}, "structure": {"cell": {"a": 7.085, "c": 7.361}, "sites": [["Ru", "4f", 0.1549, 0.1549, 0], ["In", "4c", 0, 0.5, 0], ["In", "8j", 0.344, 0.344, 0.263]], "relaxed_in": "PBE", "starting_structure": "a calculated one from the Materials Project", "before_relaxation": {"space_group": "P4_2/mnm", "cell": {"a": 7.029, "c": 7.314}, "sites": [["Ru", "4f", 0.1559, 0.1559, 0], ["In", "4c", 0, 0.5, 0], ["In", "8j", 0.3447, 0.3447, 0.2635]]}}, "notes_on_the_results": {"notes": ["Relaxed RuIn₃: space group P4_2/mnm, 16 atoms in the primitive cell, 23.09 Å³ per atom, 8.01 g/cm³", "Neighbours: Ru has 8 In (2 at 2.68, 2 at 2.71 and 4 at 2.81 Å) and 1 Ru at 3.10 Å. In1 has 2 Ru at 2.68 Å (180° apart) and 8 In (4 at 3.19 and 4 at 3.30 Å). In2 has 3 Ru (1 at 2.71 and 2 at 2.81 Å) and 6 In at 3.13 to 3.49 Å.", "Formation energy: −0.139 eV per atom, from hcp Ru (space group P6_3/mmc) and tetragonal In (space group I4/mmm).", "Magnetism: no moments survive from a start with parallel spins.", "Band gap (PBE): 0.24 eV, indirect, from a point near k = (0.46, 0.42, 0.5) to a point near k = (0, 0, 0.39). The least direct gap is 0.60 eV, at a point near k = (0.41, 0.41, 0). Here k is in the reciprocal axes of the conventional cell."]}, "run_times": {"this_calculation": ["VASP, PBE single point, 3 runs (16 atoms): from 83 s (3×3×3 k-mesh, spin-polarised, light settings) to 1.9 min (64 k-points) on 32 vCPUs, summing to 4.7 min.", "The learned potential PET-OMat, finite-difference Hessian to precondition DFT's relaxation (16 atoms): 11 s on 4 vCPUs (AMD EPYC).", "VASP, PBE relaxation (16 atoms, 36 k-points, 3 steps): 3.8 min on 32 vCPUs (AMD EPYC).", "VASP, PBE single point with band energies (16 atoms, 54 k-points, bands at 103 k-points): 16 min on 32 vCPUs (AMD EPYC).", "Together these used 13 vCPU-hours."]}}